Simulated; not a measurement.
{"step": "Al(CH3)2* → Al(CH3)* + CH3*", "face": "D0₂₃-ZrAl₃(110)", "about": "Part of a network of reactions for the thermal atomic layer deposition of ZrAl3 on itself. The slab was cut from the crystal at rev-vdW-DF2's lattice (a = 4.007, c = 17.296 Å), and is 8.6 Å thick, with its lowest 57% of atoms held and Al outermost. In rev-vdW-DF2 it had the lowest surface energy of 26 endings of 5 low-index faces that aren't polar, each in its smallest cell, at chemical potentials midway between those of the film's equilibria with its two neighbouring solids. In rev-vdW-DF2's tests of this slab with Cl, CO and an adatom, a finer k-mesh than the energies' moved an energy of adsorption by up to 0.03 eV (1.9%), a wider cell (where the site was the same) by 0.01 eV (0.7%), and more held layers by 0.05 eV (3.6%), where the percentages are of those energies' mean size. The film is taken to be this form of the crystal, though it may grow in another, or be amorphous.", "method": "Plane-wave PAW DFT in our DFT code. rev-vdW-DF2 made the structures and vibrations, from starts that learned potentials proposed, and r²SCAN+rVV10, optB88-vdW and RPBE are single points on those structures. optB88-vdW is close kin to rev-vdW-DF2, so their agreement shows little, and RPBE has no dispersion, so it binds large fragments too weakly. A star marks what is adsorbed. Each fragment is alone in its cell on a clean face, where a film that grows is crowded and rough. Energies are electronic, with no zero-point energy unless they say so. The slab is Al66Zr18, with its lowest 48 atoms held, in a cell of 1.47 nm² by 25 Å, with a dipole correction. Its k-mesh is 2×2 shifted for structures and 3×3 shifted for energies, which are extrapolated from a Gaussian smearing of 0.2 eV. Each energy had a search for lower electronic states. rev-vdW-DF2's also tested for a magnet, and the other methods have spin only where it found one. Wavenumbers are with the slab held still, so by the reduced mass the stretch of a bond to one of its atoms is too low, by up to about half where that atom is much the lighter. Reactants and products are each at their lowest found, and apart, from runs that aren't among those timed here. Atoms count as bonded within 1.22 times the sum of their covalent radii plus 0.1 Å, and hollows of different stacking aren't told apart.", "search": "The learned potential PET-MAD began 18 scans and 40 guesses with the bonds half made, and refined the lowest, which it also tried at 24 other places. Another learned potential climbed from 32 copies of the lowest tops. DFT tried 3 of the lowest paths, and a lower one may exist. Moves between sites and conformers are taken to be faster than the step. One calculator jumped between all these structures, which is the likely cause of any warning on its trajectory's energy.", "known_errors": ["Against 15 barriers of small molecules on Ru, Rh, Ir and NiAl, derived from measurements (three are those of functionals that match molecular beams, one of them RPBE), the mean absolute error was 0.41 eV (46% of the mean size) in rev-vdW-DF2, 0.50 (55%) in r²SCAN+rVV10, 0.35 (39%) in optB88-vdW and 0.16 (18%) in RPBE. On average rev-vdW-DF2 put the 7 from the gas 0.56 eV (77%) too low, the 5 splittings on the surface 0.29 eV (31%) too low and the 3 recombinations 0.28 eV (22%) too high. In rev-vdW-DF2, 29 differences between them of over 0.2 eV (0.87 on average) were 58% off, and 86% had the right sign. So rev-vdW-DF2 missed our pass mark (0.2 eV and 25%, with differences under 50% off and 85% right in sign). RPBE met it. Trends between faces are barely tested. No measured case had a halogen, a precursor or a large ligand, or was on Mo or a silicide.", "In all 26 whole reactions that were checked against tabulated enthalpies (of metal halides, carbonyls and RuO₄), all four methods put the way from the gaseous precursor to the film too far uphill, by a mean 1.6 to 1.9 eV a molecule (47% to 57% of the mean size). Their spread doesn't show this error, and how it's shared among the steps is unknown.", "A random 162 steps were searched again on PET-MAD alone, about three times as hard and from another seed. In rev-vdW-DF2 its top was over 0.1 eV lower (about 14% of a typical barrier) in 24, and that much higher in 11. Only 10 of the lower ones were converged saddles that lead to the products, and those were at most 0.5 eV lower.", "As a test of the program alone, VASP made r²SCAN+rVV10 single points on the same structures for 1099 steps of smaller fragments without spin. Its barriers differed from our DFT code's by a mean 0.004 eV (0.6% of their mean size), and by at most 0.03."], "outcome": "The top is a saddle that was converged on DFT's forces, with a negative curvature along its mode. DFT relaxations from its two sides gave the structures before and after it. Those could stop at 0.05 eV/Å, so either may be a shelf and no true minimum.", "top_above_the_reactants_eV": {"rev-vdW-DF2": 0.01, "r²SCAN+rVV10": 0.04, "optB88-vdW": 0.0, "RPBE": 0.0, "range": "0.04 eV, of values near zero (0.04 eV without RPBE)"}, "reaction_energy_eV": {"rev-vdW-DF2": -0.11, "r²SCAN+rVV10": -0.11, "optB88-vdW": -0.12, "RPBE": -0.23, "range": "0.12 eV, 84% of their mean size (0.01 eV without RPBE)", "signs": "agree"}, "rates": {"about": "By transition-state theory, at kT/h over the highest in free energy of the top and the two sides, with no tunnelling, diffusion or count of equivalent paths. Where two fragments meet, a constant is per site, and is to be multiplied by both coverages. The adsorbate's atoms vibrate harmonically on a rigid slab, with imaginary modes and those under 50 cm⁻¹ raised to that, which understates the entropy of what is loosely bound.", "°C": [200, 300, 400], "forward": {"rev-vdW-DF2_zero_point_change_to_the_top_eV": -0.01, "rev-vdW-DF2_prefactor_over_the_top_at_300_°C_per_s": "4.8e+12", "log10_rate_constant_per_s": {"rev-vdW-DF2": [12.6, 12.7, 12.7], "r²SCAN+rVV10": [12.3, 12.4, 12.4], "optB88-vdW": [12.7, 12.7, 12.7], "RPBE": [12.7, 12.7, 12.7], "range": [0.4, 0.3, 0.3], "range_without_RPBE": [0.4, 0.3, 0.3]}}, "backward": {"rev-vdW-DF2_zero_point_change_to_the_top_eV": 0.0, "rev-vdW-DF2_prefactor_over_the_top_at_300_°C_per_s": "7.3e+11", "log10_rate_constant_per_s": {"rev-vdW-DF2": [10.6, 10.9, 11.0], "r²SCAN+rVV10": [10.3, 10.5, 10.7], "optB88-vdW": [10.6, 10.8, 11.0], "RPBE": [9.4, 9.8, 10.1], "range": [1.2, 1.1, 0.9], "range_without_RPBE": [0.3, 0.4, 0.3]}}}, "in_rev-vdW-DF2": {"apart": {"Al(CH3)2*": "Al to 3 Al and 1 Zr; C to 1 Al", "Al(CH3)*": "Al to 5 Al", "CH3*": "C to 1 Al"}, "along_the_path": {"before": {"eV_against_the_top_on_the_structures_mesh": -0.01, "parting_Al1–C6_Å": 2.23, "bonded": "Al to 3 Al and 1 Zr; C to 1 Al"}, "top": {"eV_against_the_top_on_the_structures_mesh": 0.0, "parting_Al1–C6_Å": 2.52, "bonded": "Al to 4 Al and 1 Zr; C to 1 Al"}, "after": {"eV_against_the_top_on_the_structures_mesh": -0.03, "parting_Al1–C6_Å": 3.12, "bonded": "Al to 4 Al and 1 Zr; C to 1 Al"}}, "at_the_top": {"bonds_to_the_slab_Å": {"Al1–Zr(s)": [2.74], "Al1–Al(s)": [2.75, 2.87, 3.04, 3.11], "C6–Al(s)": [2.09]}, "own_bonds_Å": {"Al1–C2": 1.97, "C2–H3": 1.1, "C2–H4": 1.1, "C2–H5": 1.1, "Al1–C6": 2.52, "C6–H7": 1.1, "C6–H8": 1.1, "C6–H9": 1.1}, "bader_charge_e": -0.65, "bader_charges_e": {"Al1": 0.84, "C2": -0.71, "H3": -0.0, "H4": 0.0, "H5": 0.01, "C6": -0.81, "H7": 0.01, "H8": 0.02, "H9": -0.0}, "work_function_eV": {"clean": 4.21, "with_it": 4.13}, "d_band_centre_of_the_bonded_atoms_when_clean_eV": 1.24, "largest_move_of_a_slab_atom_Å": 0.28, "wavenumbers_cm-1": "51i 50 66 100 106 137 165 204 234 397 541 613 618 624 659 1171 1176 1382 1389 1393 1409 2906 2931 2963 2999 3006 3012", "structure_Å": "Al1 0.00 0.00 1.21; C2 0.68 0.25 3.05; H3 1.78 0.29 3.05; H4 0.31 1.19 3.49; H5 0.37 -0.58 3.71; C6 -2.37 0.19 2.04; H7 -1.96 1.03 2.63; H8 -3.47 0.27 2.14; H9 -2.10 -0.75 2.54; Zr(s) 0.26 -0.23 -1.50; Al(s) 2.76 -0.71 -0.02; Al(s) 0.73 -2.71 0.04; Al(s) -2.43 0.29 -0.04; Al(s) -0.31 2.40 -0.33"}}, "run_times": ["a search for a fragment's poses with the learned potential PET-MAD (93 atoms): 835 s on 16 vCPUs (Intel Xeon).", "a search for a step's saddles with the learned potential PET-MAD (93 atoms): 1,044 s on 16 vCPUs (AMD EPYC).", "rev-vdW-DF2 search for a saddle and its ends in our DFT code, with the learned potential PET-MAD choosing the steps, 2 runs (93 atoms): 259 to 722 s each on 16 vCPUs (AMD EPYC, Intel Xeon).", "rev-vdW-DF2 relaxation of a slab in our DFT code (84 atoms): 34 s on 16 vCPUs (Intel Xeon).", "rev-vdW-DF2 single point on a slab in our DFT code, with a search for lower electronic states, 3 runs (84 to 93 atoms): 63 to 272 s each on 16 vCPUs (AMD EPYC, Intel Xeon).", "r²SCAN+rVV10 single point on a slab in our DFT code, with a search for lower electronic states, 2 runs (84 to 93 atoms): 99 to 193 s each on 16 vCPUs (AMD EPYC, Intel Xeon).", "optB88-vdW single point on a slab in our DFT code, with a search for lower electronic states, 2 runs (84 to 93 atoms): 56 to 80 s each on 16 vCPUs (AMD EPYC, Intel Xeon).", "RPBE single point on a slab in our DFT code, with a search for lower electronic states, 2 runs (84 to 93 atoms): 31 to 119 s each on 16 vCPUs (AMD EPYC, Intel Xeon).", "searches for saddles and their ends with a learned potential, and not DFT (93 atoms): 16 s on one shared H100.", "rev-vdW-DF2 force constants of an adsorbate by finite differences in our DFT code, 2 runs (93 atoms): 289 to 378 s each on 16 vCPUs (AMD EPYC)."]}